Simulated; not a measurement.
{"formula": "CsGeBr3", "space_group": "Pm-3m", "property": "surface energy and band edges", "of": {"face": "(2 2 1)", "terminations": ["half a plane of GeBr2, with CsBr at 0.92 Å beneath it as cut", "half a plane of GeBr2, with CsBr at 0.92 Å beneath it as cut"]}, "method": {"name": "r²SCAN+rVV10 on a slab, with HSE06 for the band edges that are marked so", "program": "dft", "known_error": "In our tests on ten faces, ionisation energies were on average 0.4 eV off in HSE06 and 0.8 in r²SCAN, and up to 1.1 and 1.7 too low (MgO), and seven faces' affinities 0.3 and 0.4 eV off on average, and up to 0.9 and 1.2; the surface energy is untested."}, "notes": ["The cut leaves half of one plane on each side, and a face that ends in a whole plane can have very different values.", "The cut breaks 13.3 Cs–Br (3.88 Å) and 5.5 Ge–Br (2.75 Å) bonds per nm², for the two new faces together.", "The slab's two sides end in the same planes, but their atoms may lie differently, so its energy and stress are their means, and any pair of numbers has one for each.", "The slab is bare and stoichiometric. A learned potential (PET-OMat) chose its cut and starting positions, from which r²SCAN+rVV10 relaxed it, with its middle held. A reconstruction may have been missed.", "The remaining notes are on the crystal's structure and ground state.", "A real form can lie above another if it is made at high pressure or temperature. DFT can also misrank two forms, as r²SCAN puts rutile above anatase, and hcp Co above bcc."], "caution": "Some of these results are doubtful; see the notes after them.", "values": {"mean_surface_energy_J_per_m2": null, "ionisation_energy_eV": [4.22, 4.22], "electron_affinity_eV": [3.66, 3.67], "ionisation_energy_hse06_eV": [4.35, 4.35], "electron_affinity_hse06_eV": [3.48, 3.49], "mean_tensile_surface_stress_averaged_over_directions_N_per_m": -0.1, "outer_atoms_move_out_from_slab_middle_A": [{"Br": -0.21, "Ge": 0.0}, {"Br": {"least": -0.29, "greatest": -0.14}, "Ge": 0.0}]}, "structure": {"cell": {"a": 5.493}, "sites": [["Cs", "1a", 0, 0, 0], ["Ge", "1b", 0.5, 0.5, 0.5], ["Br", "3c", 0, 0.5, 0.5]], "relaxed_in": "r²SCAN+rVV10", "starting_structure": "a calculated one from the Materials Project", "slab": {"atoms": 90, "thickness_A": 16.5, "surface_cell": {"a": 12.28, "b": 15.54, "gamma": 108.4}}}, "ground_state": {"method": "r²SCAN+rVV10", "program": "dft", "energy_above_hull_meV_per_atom": 8, "magnetic_order": "none"}, "notes_on_the_results": {"notes": ["Relaxed in a learned potential, the crystal would itself distort in this face's cell. That may have lowered the surface energy by up to 0.03 J/m², so it isn't given as a value. The slab's free planes may have distorted too, so its other values are less sure.", "Another cut of this face, which the learned potential puts about as low or lower, wasn't calculated to the end or failed a check.", "The remaining notes are on the crystal's structure and ground state.", "The crystal lies 8 meV per atom above another structure of this formula, one from the Materials Project in space group R3m.", "At its size, the gap in r²SCAN+rVV10 is typically 20 to 40% too narrow, by our tests, and can be under half the real one."]}, "run_times": {"this_property": ["The learned potential PET-OMat, first guess at the structure, which DFT may not use (5 atoms): 8 s on 4 vCPUs (AMD EPYC).", "The learned potential PET-OMat, screening and relaxations of candidate slabs, 4 runs (at most 128 atoms): from 47 s (1 face) to 2.4 min (7 faces) on 16 vCPUs, summing to 5.7 min.", "r²SCAN+rVV10 relaxation in a fixed cell, 12 runs (cell with vacuum): from 22 s (50 atoms, 6 k-points, 5 steps) to 3.6 min (90 atoms, 6 k-points, 7 steps) on 16 vCPUs, summing to 15 min.", "r²SCAN+rVV10 single point, 22 runs: from 8 s (5 atoms, 304 k-points) to 3.5 min (90 atoms, 6 k-points, cell with vacuum) on 16 vCPUs, summing to 17 min.", "r²SCAN+rVV10 single point, 2 runs (10 atoms): 10 s (120 k-points) and 37 s (132 k-points) on 4 vCPUs.", "r²SCAN+rVV10 single point with band energies, 6 runs (cell with vacuum): from 72 s (70 atoms, 12 k-points, bands at 14 k-points) to 3.8 min (90 atoms, 8 k-points, bands at 10 k-points) on 16 vCPUs, summing to 16 min.", "r²SCAN+rVV10 single point with band energies, 2 runs (5 atoms, bands at 1 k-point): 6 s (5×5×5 k-mesh) and 8 s (108 k-points) on 4 vCPUs (Intel Xeon).", "HSE06 single point with band energies (5 atoms, 5×5×5 k-mesh, bands at 1 k-point): 13 s on 16 vCPUs (AMD EPYC).", "HSE06 single point, 5 runs (cell with vacuum): from 92 s (60 atoms, 2 k-points) to 13 min (50 atoms, 6 k-points) on 16 vCPUs, summing to 23 min.", "Together these used 21 vCPU-hours.", "These runs were for 6 cuts of its faces together."]}}